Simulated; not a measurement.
{"title": "Selective deposition: the packing of a layer of SiMe₂(nOct)(NMe₂) [(dimethylamino)dimethyl(octyl)silane] on methylated amorphous SiO₂ (a model of SiOCH), with 2.8 Si–CH₃ and 1.4 OH per nm²", "series": [{"series": "Selective deposition: a layer of SiMe₂(nOct)(NMe₂) [(dimethylamino)dimethyl(octyl)silane] on each surface", "what_changes": "the surface"}, {"series": "Selective deposition: a layer of each inhibitor on methylated amorphous SiO₂ (a model of SiOCH), with 2.8 Si–CH₃ and 1.4 OH per nm²", "what_changes": "the inhibitor"}], "layer": "a layer of SiC₁₀H₂₃ from SiMe₂(nOct)(NMe₂), held by Si–O bonds, in place of some of the face's H", "equation": "SiMe₂(nOct)(NMe₂) + H* → SiC₁₀H₂₃* + C₂H₇N", "notation": "A star marks what is bound to the surface.", "method": {"slab": "The slab was cut from a glass that the learned potential PET-MAD-S 1.6 quenched from the melt, and that r²SCAN+rVV10 relaxed to zero stress. Its lower part is held, and the cut bonds there are capped with H or OH. That potential chose which silanols to condense, and CH₃ then took the place of four of the six OH that were left. One OH lies in the open, and the other is sheltered, on a Si that also bears a CH₃. r²SCAN+rVV10 relaxed that, and found none of a learned potential's annealed forms lower. For this record DFT relaxed all but the 34 held atoms of the slab's 109 (Si₂₉C₄H₂₀O₅₆), in a periodic cell of 12.05 by 12.04 Å at 91° (1.45 nm²) that is 37.5 Å high.", "dft": "Plane-wave PAW DFT, with a cutoff of 540 eV (around which the plane waves fade out), the Γ point alone, Gaussian smearing of 0.01 eV and a dipole correction. Each gas is one molecule in a box, at the same cutoff. Structures were converged on r²SCAN+rVV10's own forces, nearly always to 0.04 eV/Å, and to 0.1 unless a doubt says otherwise, by our optimiser, in which a learned potential only chooses the next point. Each energy is then a single point with a search for lower electronic states, magnetic ones included. The values in HSE06-D3(BJ), optB88-vdW, rev-vdW-DF2 and ωB97M-V are such single points on r²SCAN+rVV10's structures, and not those methods' own minima or saddles.", "form": "Its form is the product of a first reaction on the clean face: exchange of its NMe₂ with the face's O–H.", "search": "Molecules were added one at a time, from 187 starts in all, which the potential PET-MAD (PET-MAD-S 1.6, learned from r²SCAN without spin), with D3(BJ) added, relaxed and ranked. In that search each took the lowest site that was left, and the earlier ones kept theirs, though DFT may have preferred other sites at each coverage. The best were also annealed from 450 K with a second learned potential. At each listed coverage DFT took a few steps from the best few of each search, and relaxed the lowest. A lower packing may exist.", "lower_forms": "In r²SCAN+rVV10, a start from the packing of an inhibitor with other tails found the cell with 1 molecule 0.12 eV lower and the cell with 2 molecules 0.20 eV lower. DFT relaxed each such form, in which molecules or protons have moved, and perhaps some of the face's own atoms and bonds. The energies below are the lowest forms', but the structures, their other properties and the run times are the first search's."}, "known_errors": ["This method's transition states missed our check against measurements: r²SCAN+rVV10 put 18 of 19, mostly of small molecules on silicon and metals, lower against the gas than experiments do, and was off by 0.38 eV on average (76% of their mean size, or 3.7 decades in a rate at 250 °C), and rev-vdW-DF2 by 0.30 eV (59%). A second check judged r²SCAN+rVV10's mean errors by pass marks that we fixed beforehand. Its measurements are mostly of small molecules, and its desorptions mostly of weakly bound ones, near 200 K. The 55 free-energy barriers to desorption from metals were 22% off, mostly too high, which passes, but is no better than guessing one value for all (rev-vdW-DF2 was 30% off, mostly too low, and misses). Without Au and Ag r²SCAN+rVV10's error is 32%, which would miss. The 31 on bare oxides and graphite were 18% off, which passes (rev-vdW-DF2 was 29% off, and misses). The 20 prefactors of desorption were 1.5 decades off, mostly too high, which only just passes, but is no better than guessing one value for all. The 16 free-energy barriers to a first reaction on metals were 26% off, mostly too low, which misses (rev-vdW-DF2 was 26% off, mostly too low, and misses). The 14 free-energy barriers to a layer's decomposition on metals were 51% off, mostly too high, which misses, and is no better than guessing one value for all (rev-vdW-DF2 was 50% off, and misses). The worst was four times too high, in a perfect layer that left its fragments no free site, and 3 more layers gave no value. The 10 chances that a precursor reacts at a collision were 4.2 decades off, too high in 8, which misses, and is no better than guessing one value for all (rev-vdW-DF2 was 4.0 decades off, too high in 8, and misses). About half of those references are our estimates from the dose that saturates a face, whereas the calculation is for its best site. The 12 chances that H₂ or CH₄ reacts at a collision with a metal were 1.6 decades off, too high in 12, which passes (rev-vdW-DF2 was 1.0 decades off, too high in 10, and passes). The 43 full layers' densities were 27% off, which misses. On metals the outcome was right for 42 of 43 molecules that react on heating, and 18 of 27 that leave whole, which misses. Another 5 of its slowest cases hadn't ended. No rate was checked for a precursor of Mo, Ru or Hf, on a native oxide, or for any precursor on a layer.", "Of 30 random early layers that were searched again, twice as hard and from another seed, 28 (nine on conductors) were compared in r²SCAN+rVV10, as the other two had since been given another form. The full layer's count changed in 10 (36%), by one molecule in seven and by two in three, so its density is rough. At the same coverage the mean energy of adding moved by 0.05 eV on average (4% of its mean size), either way. The first molecule's moved by over 0.1 eV in five, and by 0.69 eV (32%) at most.", "This is one patch of 1.5 nm² of one glass, whose sites differ from each other and from other patches'. It has strained small rings, and hollows about 5 Å deep. Its methyls are all on top, where a real low-k film also has them inside, and often pores.", "Every molecule takes one form, that of the first on the clean face, and counts only if it lies about as close to the face as that. Later reactions, such as further bonds to the face or cross-links, are left out, as are the barriers to adding each molecule. The cell holds a whole number of molecules, so the density comes in steps of 0.69 per nm². A real layer has disorder and gaps that so small a cell can't show.", "Energies are electronic ones, extrapolated to no smearing, with no zero-point, thermal or entropy terms and no spin–orbit coupling. They hold for this slab and coverage, and the slab's size wasn't varied for this case.", "These are calculated steps on ideal slabs, and no forecast of whether or where a film grows, even where the methods agree. A rule that we built on such steps called 22 of 50 published cases of selective deposition rightly (44%), where always saying “no selectivity” gets 25.", "The SiOCH slab may not be in its lowest form. "], "doubts": ["Some of these results are doubtful; see the notes after them."], "coverages": {"about": "An energy of adding is the equation's, for each molecule that was added since the row before, and is negative where that is favourable. Heights are those of each molecule's top atom above the clean face's four highest heavy atoms. The hidden share and the widest opening (a circle's diameter) are of the molecules' van der Waals spheres, seen from straight above. The spacing is the mean distance to the nearest molecule's foot. Charges are Bader's, for each molecule's largest fragment. All but the energies are r²SCAN+rVV10's.", "in_order": [{"molecules": 0, "per_nm2": 0.0, "protons_on_the_face": {"O–H": 2}, "dipole_e_Å": -0.13, "levels_from_the_vacuum_eV": {"highest_filled": -7.73, "lowest_empty": -1.43}}, {"molecules": 1, "per_nm2": 0.7, "is": "the full layer", "bonds_to_the_face": {"Si–O": {"for_each_molecule": 1.0, "mean_Å": 1.66}}, "heights_Å": [3.3], "spacing_Å": 12.0, "hidden_share": 0.48, "widest_opening_Å": 5.4, "charge_e": 0.87, "protons_on_the_face": {"O–H": 1}, "dipole_e_Å": 0.01, "levels_from_the_vacuum_eV": {"highest_filled": -6.56, "lowest_empty": -1.23}}, {"molecules": 2, "per_nm2": 1.4, "is": "one more than the full layer", "bonds_to_the_face": {"Si–O": {"for_each_molecule": 1.0, "mean_Å": 1.67}}, "heights_Å": [4.2, 4.9], "spacing_Å": 5.8, "hidden_share": 0.89, "widest_opening_Å": 2.2, "charge_e": 0.86, "dipole_e_Å": 0.22, "levels_from_the_vacuum_eV": {"highest_filled": -6.47, "lowest_empty": -1.0}}]}, "full_layer": {"criterion": "By our own criterion the layer is full once further molecules would each gain over 0.7 eV less than the first, on average. That includes 0.2 eV, as its first molecule lies deeper than in the separate calculation on the clean face. The rest is the least limit that we use.", "molecules": 1, "per_nm2": 0.7, "count_by_each_method_among_the_listed_coverages": {"r²SCAN+rVV10": 1, "rev-vdW-DF2": 1, "optB88-vdW": 1, "HSE06-D3(BJ)": 1, "ωB97M-V": 1}}, "values": [{"quantity": "the energy of adding the first molecule", "eV": {"r²SCAN+rVV10": -1.43, "rev-vdW-DF2": -1.33, "optB88-vdW": -1.74, "HSE06-D3(BJ)": -1.6, "ωB97M-V": -1.56}, "agreement": "The slab's 5 methods with dispersion agree on the sign, and span 0.41 eV, or 29% of r²SCAN+rVV10's value."}], "structure": {"about": "The full layer as r²SCAN+rVV10 relaxed it, in Å, without the hydrogens on carbon. The vacuum lies along +z.", "cell_in_the_plane": [[12.05, 0.0], [-0.18, 12.04]], "molecules": ["Si 11.22 0.71 17.47; C 9.88 -0.51 17.90; C 10.88 2.37 18.23; C 15.73 -7.40 16.35; C 15.69 -5.89 16.49; C 16.22 -5.39 17.83; C 16.12 -3.87 17.98; C 14.68 -3.37 18.10; C 14.55 -1.86 18.11; C 13.11 -1.41 17.89; C 12.91 0.11 17.99"], "atoms_of_the_face_that_they_are_bonded_to": "O 11.24 0.86 15.82"}, "notes_on_the_results": {"doubts": ["The layer that we call full hides 48% of the face, not counting the face's own groups, and has an opening 5.4 Å wide. One more molecule can be added, and only our criterion on its energy stops the layer there."]}, "run_times": ["search for a layer's packing with the learned potential PET-MAD and D3(BJ), 3 runs (143 to 211 atoms): 1 to 705 s each on 32 vCPUs (AMD EPYC).", "r²SCAN+rVV10 relaxation, with the learned potential PET-MAD choosing the steps, 2 runs (109 atoms): 33 to 98 s each on 16 vCPUs (AMD EPYC, Intel Xeon).", "r²SCAN+rVV10 single point, with a search for lower electronic states, 4 runs (109 to 175 atoms): 65 to 180 s each on 16 vCPUs (AMD EPYC, Intel Xeon).", "anneals by molecular dynamics, and relaxations with a learned potential, and not DFT, 2 runs (142 to 175 atoms): 136 to 153 s each on one shared H100.", "r²SCAN+rVV10 start of a relaxation, with the learned potential PET-MAD choosing the steps, 10 runs (142 to 175 atoms): 67 to 166 s each on 16 vCPUs (AMD EPYC, Intel Xeon).", "r²SCAN+rVV10 relaxation of a molecule in the DFT code, with the learned potential PET-MAD choosing the steps (43 atoms): 46 s on 16 vCPUs (AMD EPYC).", "r²SCAN+rVV10 single point of a molecule in the DFT code, with a search for lower electronic states (43 atoms): 107 s on 16 vCPUs (AMD EPYC).", "r²SCAN+rVV10 relaxation of a molecule in the DFT code, with the learned potential PET-MAD choosing the steps (10 atoms): 30 s on 8 vCPUs (AMD EPYC).", "r²SCAN+rVV10 single point of a molecule in the DFT code, with a search for lower electronic states (10 atoms): 32 s on 8 vCPUs (AMD EPYC).", "rev-vdW-DF2 single point, with a search for lower electronic states, 4 runs (109 to 175 atoms): 41 to 161 s each on 16 vCPUs (AMD EPYC, Intel Xeon).", "optB88-vdW single point, with a search for lower electronic states, 4 runs (109 to 175 atoms): 47 to 55 s each on 16 vCPUs (AMD EPYC).", "HSE06-D3(BJ) single point, with a search for lower electronic states, 4 runs (109 to 175 atoms): 184 to 624 s each on 16 vCPUs (AMD EPYC, Intel Xeon).", "ωB97M-V single point, with a search for lower electronic states, 4 runs (109 to 175 atoms): 632 to 1,137 s each on 16 vCPUs (AMD EPYC, Intel Xeon).", "rev-vdW-DF2 single point of a molecule in the DFT code, with a search for lower electronic states (43 atoms): 39 s on 16 vCPUs (AMD EPYC).", "optB88-vdW single point of a molecule in the DFT code, with a search for lower electronic states (43 atoms): 33 s on 16 vCPUs (AMD EPYC).", "HSE06-D3(BJ) single point of a molecule in the DFT code, with a search for lower electronic states (43 atoms): 166 s on 16 vCPUs (AMD EPYC).", "ωB97M-V single point of a molecule in the DFT code, with a search for lower electronic states (43 atoms): 248 s on 16 vCPUs (AMD EPYC).", "rev-vdW-DF2 single point of a molecule in the DFT code, with a search for lower electronic states (10 atoms): 23 s on 8 vCPUs (AMD EPYC).", "optB88-vdW single point of a molecule in the DFT code, with a search for lower electronic states (10 atoms): 23 s on 8 vCPUs (AMD EPYC).", "HSE06-D3(BJ) single point of a molecule in the DFT code, with a search for lower electronic states (10 atoms): 28 s on 8 vCPUs (AMD EPYC).", "ωB97M-V single point of a molecule in the DFT code, with a search for lower electronic states (10 atoms): 78 s on 8 vCPUs (AMD EPYC)."]}